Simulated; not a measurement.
{"formula": "Hf3Fe2Au", "space_group": "P4/mmm", "property": "magnetic ground state among collinear orders", "method": {"name": "r²SCAN", "program": "dft", "known_error": "On metals of V to Ni other than oxides and halides in our tests, it told rightly whether a magnet has a net moment or is an antiferromagnet in 82 of 96, made strong magnets' net moments 14% too large on average, and gave moments to 13 of 22 that have no magnetic order. Its competing phases and elements may have used any of our builds. Put on one zero, their energies agreed within 0.13 meV per atom in nine of ten, but about one magnetic run in fifty ended in another state."}, "notes": ["The moments are spins alone, and a site's is that within a sphere whose radius is about 0.4 of its atom's shortest bond.", "A label such as Hf1 counts that element's sites, in the structure's order.", "The values with spin–orbit coupling rest on a further run, with no atom moved and the spins started along c. All the others leave it out.", "r²SCAN puts the magnetic metals Cr, Fe and Co too low in energy beside many of their compounds, so one that has been made can seem unstable, most of all where that element is among its competing phases.", "Plain r²SCAN's moments in the antiferromagnetic metals that we tested were about right where the measured ones are large, but 1 to 2 μB too high where those are about 2 μB or less. Plain r²SCAN also gives moments, small or large, to many metals that have no magnetic order."], "caution": "Some of these results are doubtful; see the notes after them.", "values": {"magnetic_order": "antiferromagnetic", "kind_of_order_is_decided_in_this_method": true, "net_moment_μB_per_formula_unit": 0.0, "site_moments_μB": {"Hf1": [0.39, -0.39], "Hf2": [0.25, -0.25], "Fe": [1.59, -1.59]}, "with_spin_orbit": {"sizes_of_spin_moments_μB": {"Hf": {"from": 0.25, "to": 0.4}, "Fe": 1.6}}, "without_it_on_the_same_k_points": {"sizes_of_spin_moments_μB": {"Hf": {"from": 0.25, "to": 0.4}, "Fe": 1.58}}, "list_of_orders": [{"order": "the ground state's order (spins opposed in none of the Fe–Fe pairs at 3.21 Å, none at 3.25 Å and all at 6.70 Å)", "energy_meV_per_magnetic_atom": -21}, {"order": "parallel spins", "energy_meV_per_magnetic_atom": 0}, {"order": "spins opposed in none of the Fe–Fe pairs at 3.21 Å, all at 3.25 Å and none at 6.70 Å", "energy_meV_per_magnetic_atom": 17.5}, {"order": "spins opposed in none of the Fe–Fe pairs at 3.21 Å, all at 3.25 Å and all at 6.70 Å", "energy_meV_per_magnetic_atom": 18.9}, {"order": "spins opposed in all of the Fe–Fe pairs at 3.21 Å, none at 3.25 Å and all at 6.70 Å (1.2 μB on Fe)", "energy_meV_per_magnetic_atom": 146}]}, "structure": {"cell": {"a": 3.197, "c": 10.014}, "sites": [["Hf", "1a", 0, 0, 0], ["Hf", "2g", 0, 0, 0.3098], ["Fe", "2h", 0.5, 0.5, 0.1622], ["Au", "1d", 0.5, 0.5, 0.5]], "relaxed_in": "r²SCAN", "starting_structure": "a calculated one from the Alexandria database"}, "ground_state": {"method": "r²SCAN", "program": "dft", "energy_above_hull_meV_per_atom": 91}, "notes_on_the_results": {"notes": ["By their coarse meshes of k-points, the list's energies can be several meV off.", "Spins are parallel out to 6.39 Å, and opposed in all of the Fe–Fe pairs at 6.77 Å and in none at 7.15 Å. The spins form (001) layers 3.2 to 6.8 Å apart, two up and two down.", "This is the lowest state found from 19 collinear starts. The list's distances and energies, per Fe, are from rougher runs with fewer k-points, on the structure relaxed from parallel spins. With the two compared states relaxed and with the full k-points, this state lies 22 meV per Fe below parallel spins. The list leaves out further states, from +46 up."]}}